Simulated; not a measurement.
{"formula": "Mg2Si", "space_group": "Fm-3m", "property": "core-level shift in X-ray photoemission", "of": {"line": "Si 2p", "reference": "silicon, in space group 227"}, "method": {"name": "r²SCAN without spin–orbit coupling, with a core electron taken out of one atom in a supercell of 24 atoms, and the valence electrons relaxed (ΔSCF). Our own script subtracts the reference crystal's result", "program": "VASP 6.6.1, with our DFT code and pydefect 0.10.1 for a charged supercell's images", "known_error": "In our tests on 31 lines of mostly covalent crystals with a gap and no oxygen or halogen, it missed the measured shifts by 0.3 eV on average, usually too high, and by about 0.9 in diamond, AlN and ZnS, while in ionic oxides most shifts were about 1 eV too high."}, "notes": ["The hole leaves the supercell charged. The screening part includes a correction of +0.20 eV for its periodic images, with the electrons' permittivity of 12.8 that our DFT code gives in r²SCAN.", "Counted from the valence band's top, as the known error's measurements of such crystals are too, a shift tells as much of that top as of the atom's charge. Counted from the Fermi level, as most spectra are, the line would lie higher by up to that top's real distance from the conduction band. The top is r²SCAN's, whose error differs between kinds of state, so a small shift between two crystals with unlike tops may be the functional's.", "The reference is counted from its valence band's top, so the shift is higher than it would be from its Fermi level, by up to its gap. The reference's hole is corrected for its periodic images, and that is subtracted with it.", "A positive shift is a higher binding energy than the reference's. The initial-state part is from the level's depth in the ground state, and the screening part is positive where the hole is screened less well than in the reference. Satellites, vibrations and surfaces are left out.", "The level's depth is from the crystal's own cell, and the screening part from two runs of the supercell with the same settings, with the hole and without. There the hole's atom is a species of its own, and the others may have softer PAW files.", "The reference was calculated at its measured structure."], "caution": "The crystal's structure or ground state is in some doubt; see the notes after the results.", "structure": {"cell": {"a": 6.338}, "sites": [["Mg", "8c", 0.25, 0.25, 0.25], ["Si", "4a", 0, 0, 0]], "relaxed_in": "r²SCAN", "starting_structure": "a measured one from the Crystallography Open Database"}, "values": {"binding_energy_from_the_valence_band_top_eV": 97.93, "binding_energy_shift_eV": -0.86, "initial_state_part_eV": -0.78, "screening_part_eV": -0.08, "counted_from": "the valence band's top", "reference_counted_from": "the valence band's top"}, "ground_state": {"method": "r²SCAN", "program": "our DFT code", "energy_above_hull_meV_per_atom": 0, "magnetic_order": "none"}, "notes_on_the_results": {"notes": ["The remaining notes are on the crystal's structure and ground state.", "In r²SCAN, a gap as narrow as this crystal's is often half the real one, or less."]}, "run_times": {"this_property": ["Our DFT code, r²SCAN DFPT permittivity and Born charges with their ground state, 2 runs: 3 s (2 atoms, 9×9×9 k-mesh, 9×9×9 k-mesh for the density and further k-points of its own for the field's response) and 8 s (3 atoms, 8×8×8 k-mesh, 8×8×8 k-mesh for the density and further k-points of its own for the field's response) on 4 vCPUs (AMD EPYC).", "pydefect, image-charge correction, 2 runs: 2 s each on 4 vCPUs (AMD EPYC).", "Its runs, timed or not, include those on its reference."]}}